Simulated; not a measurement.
{"material": "amorphous Er₂Si₂O₇ on GaN", "family": "amorphous insulators on GaN and silicon carbide", "design": {"channel": "GaN", "host": "Er", "guest": "Si", "share": 0.5, "nitrogen": 0}, "what": "one cell of amorphous Er₂Si₂O₇", "formula": "Er20O70Si20", "method": "Quenched from the melt with the learned potential PET-MAD, which also gave the vibrations, and relaxed with its cell in r²SCAN (our DFT code). The gap with vibrations is from one snapshot, so its difference from the gap at rest is noisy. A gap is at Γ. It passes over one filled level for every 20 anions, and up to as many empty ones that are spread over fewer than ten atoms. The optical permittivity is from r²SCAN in VASP.", "check_against_measurements": {"summary": "Barriers for holes were compared with 18 photoemission values from three groups, mostly of simple oxides on GaN. A change of insulator within one group's values was 0.63 eV off, against 1.03 eV for predicting no change, but among the metal oxides alone it was hardly better than predicting no change. Barriers for electrons failed the same check (1.6 eV off, no better than no change), and oxynitrides, the interface's own dipole and the other properties are unchecked.", "properties": {"barrier for holes": {"bar": "missed, with an error in a change of 0.63 eV, where 0.5 was allowed and predicting no change gives 1.03", "least_change_taken_as_resolved": "0.65 eV"}}, "failed": {"barrier for electrons": "an error in a change of 1.63 eV, against a bar of 0.50 and 1.60 for predicting no change"}}, "known_limit": "Against 12 measured cases on GaN and SiC, ten of this method's conduction edges were within about 0.8 eV, as often high as low. MgO's was about 3 eV too low, and that of an oxide of Al and Ti 1.5 eV too high. So a change in the barrier for electrons between insulators was no better than predicting none. Where our DFT code holds a lanthanide's 4f shell in the core, it uses pslibrary's PAW files with an added f projector. That projector was set by agreement with VASP, so a repeat in VASP isn't wholly independent.", "caveats": ["The learned potential treated Er as Y. DFT has Er with its 4f shell in the core, so the edges leave out any 4f levels.", "By our own rule, a cell is partly crystallised if its cations' strongest Bragg peak is over half a perfect crystal's. Glassy ones have 0.15 to 0.4 of it, and some lie between.", "The hybrid's gaps of these glasses can miss those of real films by about 2 eV either way. Silica's is 9.9 eV against a measured 8.9 (Afanas'ev and Stesmans, 2000), and MgO's barriers on GaN are 2.3 eV for holes and 0.1 for electrons, against a measured 1.2 and 2.8 (Supardan and colleagues, 2019)."], "quench_ps": 13.8, "partly_crystallised": false, "density_g_cm3": 5.753, "optical_permittivity_zz": 3.005, "gap_ev": {"r2scan": 4.826, "hse06": 5.934, "dielectric_dependent_pbe0": 7.494, "dielectric_dependent_pbe0_with_vibrations": 7.311}, "cations": {"Er": {"anions_around": 6.75, "median_bond_angstrom": 2.284}, "Si": {"anions_around": 4.0, "median_bond_angstrom": 1.638}}, "largest_force_left_ev_angstrom": 0.027, "structure_from_learned_potential": {"lattice_angstrom": [[11.475, 0.0, 0.0], [0.0, 11.475, 0.0], [0.0, 0.0, 11.475]], "sites_fractional": [["Er", 0.6942, 0.7933, 0.4159], ["O", 0.9485, 0.5441, 0.8028], ["O", 0.5076, 0.5656, 0.7035], ["Er", 0.7715, 0.2511, 0.6465], ["O", 0.1272, 0.0499, 0.0931], ["O", 0.8061, 0.452, 0.9823], ["O", 0.4311, 0.259, 0.1725], ["Si", 0.5997, 0.672, 0.6858], ["O", 0.9983, 0.8822, 0.1819], ["O", 0.6764, 0.6908, 0.1108], ["O", 0.4294, 0.1094, 0.4056], ["O", 0.7476, 0.6217, 0.3294], ["O", 0.0009, 0.3456, 0.8896], ["O", 0.8972, 0.2385, 0.4892], ["Si", 0.0961, 0.9148, 0.0808], ["Er", 0.6503, 0.3497, 0.9149], ["Si", 0.0859, 0.6565, 0.4707], ["O", 0.3068, 0.6784, 0.6515], ["Er", 0.2726, 0.3797, 0.4886], ["Si", 0.3762, 0.435, 0.9377], ["O", 0.6432, 0.9436, 0.5001], ["Er", 0.6419, 0.0608, 0.8671], ["Er", 0.9337, 0.9856, 0.7972], ["O", 0.5471, 0.5535, 0.236], ["Si", 0.0555, 0.248, 0.8007], ["O", 0.2906, 0.5322, 0.881], ["O", 0.1957, 0.5675, 0.4293], ["O", 0.0118, 0.6765, 0.3554], ["O", 0.879, 0.8004, 0.5357], ["Si", 0.8534, 0.3576, 0.4209], ["Si", 0.3248, 0.3532, 0.1744], ["O", 0.1134, 0.7917, 0.5162], ["O", 0.3362, 0.4522, 0.0762], ["O", 0.7736, 0.3527, 0.3024], ["Er", 0.3685, 0.8632, 0.6533], ["Er", 0.7155, 0.7774, 0.9408], ["O", 0.6391, 0.1421, 0.2266], ["Si", 0.2303, 0.5531, 0.2894], ["O", 0.2392, 0.0197, 0.3226], ["O", 0.7872, 0.9435, 0.8974], ["O", 0.5906, 0.237, 0.772], ["Si", 0.4249, 0.9345, 0.9507], ["Er", 0.4124, 0.2003, 0.7338], ["O", 0.0391, 0.8914, 0.9495], ["O", 0.7941, 0.3804, 0.7785], ["Er", 0.8016, 0.2115, 0.1502], ["Er", 0.614, 0.5093, 0.4224], ["Si", 0.9967, 0.4348, 0.2394], ["Si", 0.8891, 0.4353, 0.8689], ["O", 0.6243, 0.169, 0.5263], ["Er", 0.106, 0.1613, 0.2565], ["O", 0.9168, 0.0859, 0.2369], ["O", 0.3456, 0.842, 0.8769], ["Si", 0.5496, 0.687, 0.1843], ["Si", 0.9974, 0.8763, 0.5214], ["Er", 0.2736, 0.1405, 0.0023], ["O", 0.5349, 0.794, 0.6826], ["Si", 0.6239, 0.0371, 0.596], ["O", 0.5435, 0.3091, 0.3582], ["O", 0.734, 0.057, 0.6865], ["O", 0.8101, 0.8724, 0.2869], ["O", 0.2838, 0.6671, 0.2386], ["O", 0.6332, 0.3404, 0.125], ["O", 0.2981, 0.4582, 0.6589], ["O", 0.1567, 0.2457, 0.4222], ["O", 0.4171, 0.065, 0.882], ["O", 0.3143, 0.4299, 0.2964], ["O", 0.3749, 0.9744, 0.0776], ["O", 0.5624, 0.9012, 0.9468], ["O", 0.1353, 0.1508, 0.863], ["O", 0.7341, 0.1842, 0.9733], ["O", 0.5386, 0.7812, 0.2907], ["Si", 0.3159, 0.0253, 0.4424], ["O", 0.7037, 0.6674, 0.7825], ["O", 0.4321, 0.5321, 0.4944], ["Si", 0.5653, 0.2578, 0.2197], ["Si", 0.3878, 0.5647, 0.6257], ["O", 0.258, 0.0651, 0.5675], ["O", 0.2208, 0.2647, 0.1447], ["O", 0.1153, 0.6801, 0.898], ["O", 0.426, 0.2796, 0.5533], ["O", 0.9365, 0.7831, 0.7838], ["O", 0.3507, 0.3002, 0.8974], ["O", 0.8994, 0.7213, 0.0071], ["O", 0.1206, 0.3067, 0.6875], ["O", 0.97, 0.4303, 0.3814], ["O", 0.766, 0.4148, 0.5197], ["O", 0.501, 0.0323, 0.6668], ["Er", 0.8615, 0.648, 0.6577], ["Er", 0.7237, 0.5024, 0.1606], ["O", 0.9459, 0.1767, 0.7368], ["O", 0.6713, 0.6499, 0.5618], ["O", 0.0386, 0.5924, 0.5883], ["O", 0.1986, 0.8243, 0.1027], ["Er", 0.0687, 0.1565, 0.5625], ["O", 0.9842, 0.3037, 0.1899], ["Er", 0.8957, 0.7053, 0.2146], ["Er", 0.1463, 0.5443, 0.7528], ["Si", 0.5063, 0.2128, 0.4589], ["Er", 0.3508, 0.853, 0.243], ["O", 0.3651, 0.8927, 0.4577], ["O", 0.51, 0.4691, 0.9319], ["O", 0.9927, 0.9614, 0.404], ["O", 0.0153, 0.9733, 0.6221], ["Er", 0.2893, 0.6916, 0.9965], ["O", 0.9115, 0.5229, 0.1733], ["O", 0.4484, 0.7285, 0.0944], ["Si", 0.9963, 0.7534, 0.9097], ["Si", 0.9214, 0.9549, 0.2805], ["O", 0.1239, 0.495, 0.2181]]}, "structure_after_r2scan": {"lattice_angstrom": [[11.179, 0.099, -0.197], [0.099, 11.645, 0.43], [-0.197, 0.43, 11.166]], "sites_fractional": [["Er", 0.6933, 0.8011, 0.422], ["O", 0.9638, 0.5329, 0.8121], ["O", 0.5112, 0.5452, 0.7143], ["Er", 0.7546, 0.2569, 0.6417], ["O", 0.1253, 0.0576, 0.0727], ["O", 0.821, 0.4097, 0.9855], ["O", 0.4202, 0.2418, 0.177], ["Si", 0.6049, 0.6515, 0.7051], ["O", 0.9835, 0.8899, 0.1648], ["O", 0.6786, 0.6993, 0.1113], ["O", 0.4158, 0.1107, 0.4105], ["O", 0.7421, 0.64, 0.3435], ["O", 0.021, 0.3263, 0.8717], ["O", 0.8864, 0.2328, 0.492], ["Si", 0.089, 0.9244, 0.0699], ["Er", 0.6437, 0.3502, 0.8984], ["Si", 0.0828, 0.6531, 0.4645], ["O", 0.3128, 0.677, 0.6568], ["Er", 0.228, 0.3697, 0.5025], ["Si", 0.4203, 0.4699, 0.9545], ["O", 0.6447, 0.9372, 0.522], ["Er", 0.6391, 0.0626, 0.8696], ["Er", 0.913, 0.9727, 0.7752], ["O", 0.5483, 0.559, 0.2334], ["Si", 0.0916, 0.2392, 0.7896], ["O", 0.3208, 0.5604, 0.8915], ["O", 0.1909, 0.5605, 0.4266], ["O", 0.0054, 0.6768, 0.3444], ["O", 0.8778, 0.7902, 0.527], ["Si", 0.8456, 0.3541, 0.4146], ["Si", 0.3211, 0.3496, 0.1801], ["O", 0.1156, 0.7838, 0.5051], ["O", 0.3592, 0.4531, 0.0876], ["O", 0.7658, 0.3588, 0.2894], ["Er", 0.3817, 0.8606, 0.6687], ["Er", 0.6954, 0.7729, 0.9246], ["O", 0.6491, 0.1439, 0.2364], ["Si", 0.2261, 0.5463, 0.2854], ["O", 0.2367, 0.0142, 0.3102], ["O", 0.7763, 0.9309, 0.8905], ["O", 0.5914, 0.2422, 0.7566], ["Si", 0.4252, 0.9421, 0.9596], ["Er", 0.3992, 0.2275, 0.7541], ["O", 0.0328, 0.8933, 0.9364], ["O", 0.8017, 0.3772, 0.7681], ["Er", 0.798, 0.2295, 0.139], ["Er", 0.612, 0.5257, 0.4218], ["Si", 0.9848, 0.4416, 0.2325], ["Si", 0.9031, 0.4155, 0.866], ["O", 0.6094, 0.1675, 0.5295], ["Er", 0.0966, 0.1633, 0.2442], ["O", 0.9123, 0.0917, 0.2161], ["O", 0.3397, 0.863, 0.8788], ["Si", 0.553, 0.6956, 0.1874], ["Si", 0.9961, 0.8673, 0.5101], ["Er", 0.2967, 0.1413, 0.0334], ["O", 0.5446, 0.7717, 0.7351], ["Si", 0.6227, 0.0368, 0.6041], ["O", 0.5315, 0.3079, 0.355], ["O", 0.7434, 0.0655, 0.6886], ["O", 0.7957, 0.8815, 0.2783], ["O", 0.2851, 0.6576, 0.228], ["O", 0.6162, 0.3356, 0.115], ["O", 0.2917, 0.4578, 0.6676], ["O", 0.1462, 0.2302, 0.4114], ["O", 0.4286, 0.082, 0.9004], ["O", 0.3018, 0.4173, 0.3043], ["O", 0.3789, 0.9722, 0.0917], ["O", 0.5635, 0.9063, 0.9579], ["O", 0.2184, 0.1986, 0.8548], ["O", 0.7241, 0.187, 0.9677], ["O", 0.5346, 0.778, 0.2977], ["Si", 0.3102, 0.0156, 0.4394], ["O", 0.7199, 0.6328, 0.7975], ["O", 0.4338, 0.5444, 0.4951], ["Si", 0.5629, 0.2521, 0.2237], ["Si", 0.387, 0.5594, 0.627], ["O", 0.2445, 0.0376, 0.5636], ["O", 0.2107, 0.2753, 0.1362], ["O", 0.1158, 0.6855, 0.9059], ["O", 0.3992, 0.2773, 0.5539], ["O", 0.9314, 0.7767, 0.7748], ["O", 0.4297, 0.3441, 0.8986], ["O", 0.89, 0.7213, 0.0041], ["O", 0.129, 0.2864, 0.6528], ["O", 0.9681, 0.4252, 0.381], ["O", 0.7552, 0.4099, 0.5099], ["O", 0.5074, 0.0211, 0.688], ["Er", 0.8648, 0.6405, 0.6634], ["Er", 0.7013, 0.4998, 0.1299], ["O", 0.9979, 0.1401, 0.7537], ["O", 0.6665, 0.6529, 0.5727], ["O", 0.042, 0.5888, 0.5911], ["O", 0.195, 0.8344, 0.1075], ["Er", 0.0637, 0.1337, 0.555], ["O", 0.9781, 0.3135, 0.1865], ["Er", 0.8704, 0.7109, 0.2092], ["Er", 0.1621, 0.5705, 0.7618], ["Si", 0.4844, 0.2165, 0.462], ["Er", 0.3455, 0.8488, 0.252], ["O", 0.3731, 0.8875, 0.461], ["O", 0.5567, 0.5143, 0.9681], ["O", 0.989, 0.9594, 0.39], ["O", 0.0084, 0.957, 0.612], ["Er", 0.2838, 0.7013, 0.0139], ["O", 0.8878, 0.5321, 0.1712], ["O", 0.4485, 0.7441, 0.0931], ["Si", 0.9902, 0.7556, 0.9102], ["Si", 0.9103, 0.9593, 0.2632], ["O", 0.1133, 0.5032, 0.207]]}, "run_times": ["r²SCAN and HSE06 on the channel's crystal in our DFT code (4 atoms): 11 s on 16 vCPUs (Intel Xeon).", "melt, quench and vibrations of the glass with PET-MAD, 6 runs (110 atoms): 1,765 to 1,879 s each on 4 vCPUs (AMD EPYC).", "r²SCAN relaxation of the glass in our DFT code, 6 runs (110 atoms): 159 to 420 s each on 16 vCPUs (AMD EPYC, Intel Xeon).", "levels of the glass in our DFT code, once with HSE06 and twice with dielectric-dependent PBE0, 6 runs (110 atoms): 327 to 532 s each on 16 vCPUs (AMD EPYC, Intel Xeon).", "melt and quench of the insulator on the channel with PET-MAD, 10 runs (287 atoms): 1,208 to 2,146 s each on 16 vCPUs (AMD EPYC, Intel Xeon).", "r²SCAN relaxation of the stack in our DFT code, 10 runs (377 atoms): 475 to 1,125 s each on 16 vCPUs (AMD EPYC, Intel Xeon)."]}